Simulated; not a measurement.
{"formula": "B3AsO6", "space_group": "C2", "property": "quasiparticle band gap", "method": {"name": "G₀W₀ from r²SCAN, without phonons or spin–orbit coupling, but for the values that name the coupling", "program": "dft", "known_error": "In our tests on 11 crystals to which it gave over 7 eV, G₀W₀ from r²SCAN missed the measured band gap by 0.45 eV on average and by up to 0.9, and was too wide in all five oxides and too narrow in three of four fluorides."}, "notes": ["For the gap with spin–orbit coupling, each band edge is moved as the coupling moves it in r²SCAN.", "Excitons absorb light below this gap: by some tens of meV in a covalent semiconductor, by up to several tenths of an eV in an oxide, and by 1 to 4 eV where molecular ions or separate groups, such as NO₂⁻ or VO₄³⁻, hold them.", "The DFT code gives the quasiparticle levels, and our own scripts extrapolate them in plane waves and k-points and interpolate them onto a denser mesh of k-points.", "Coordinates of k are in the reciprocal axes of the conventional cell."], "values": {"band_gap_eV": 7.56, "gap_type": "indirect", "valence_top_at": "zone-boundary point k = (1, 0, −0.5)", "conduction_bottom_at": "zone-boundary point k = (0, 0, 0.5)", "least_direct_gap_eV": 7.87, "least_direct_gap_at": "zone-boundary point k = (0, 0, 0.5)", "numerical_error_eV": 0.08, "quasiparticle_weight_at_valence_top": 0.81, "quasiparticle_weight_at_conduction_bottom": 0.84, "gap_between_the_same_states_in_r²SCAN_eV": 5.14, "gap_between_the_same_states_with_bare_exchange_eV": 14.0, "band_gap_with_spin_orbit_eV": 7.55, "least_direct_gap_with_spin_orbit_eV": 7.86}, "structure": {"cell": {"a": 6.969, "b": 5.096, "c": 6.286, "beta": 105.82}, "sites": [["B", "2a", 0, 0, 0], ["B", "4c", 0.2457, 0.8395, 0.797], ["As", "2b", 0, 0.2132, 0.5], ["O", "4c", 0.0913, 0.1767, 0.1933], ["O", "4c", 0.1522, 0.8361, 0.9561], ["O", "4c", 0.1929, 0.9848, 0.6058]], "relaxed_in": "r²SCAN", "starting_structure": "a calculated one from the Alexandria database"}, "ground_state": {"method": "r²SCAN", "program": "dft", "energy_above_hull_meV_per_atom": 8, "band_gap_eV": 5.14, "magnetic_order": "none"}, "notes_on_the_results": {"notes": ["On 64 k-points, with the screening and the empty bands cut off at 100 eV, G₀W₀'s gap is an unconverged 7.22 eV. Extrapolating the mesh, from 32 and 64 points, changes that by −0.01 eV. Extrapolating the basis, by runs with harder PAW files and cutoffs of up to 260 eV on a coarser mesh, and by a remainder that is fitted to higher cutoffs in small cells, changes it by +0.34 eV. The numerical error is about ±0.08 eV, mostly from the basis.", "Leaving out phonons usually makes so wide a gap wider than the real one, but G₀W₀ itself can fall short here, and the two errors then partly cancel: against measured gaps with the phonons' narrowing removed, G₀W₀ from r²SCAN was 0.3 eV too narrow in MgO and 0.9 in LiF.", "Spin–orbit coupling changes r²SCAN's gap by under 0.02 eV."]}, "run_times": {"this_property": ["G₀W₀@r²SCAN quasiparticle energies with their ground state, 6 runs (10 atoms): from 7 s (4 k-points, 274 bands, 100 eV screening cutoff) to 41 s (64 k-points, 274 bands, 100 eV screening cutoff) on 4 vCPUs (Intel Xeon), summing to 1.9 min.", "r²SCAN single point with band energies, 2 runs (10 atoms, 96 k-points): 8 s (bands at 22 k-points) and 8 s (bands at 2 k-points) on 4 vCPUs (Intel Xeon).", "r²SCAN+SOC single point with band energies (10 atoms, 96 k-points, with a search for the band edges over many further k-points): 17 s on 16 vCPUs (Intel Xeon).", "Together these used 13 vCPU-minutes."]}}